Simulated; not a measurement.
{"formula": "Y4Ge3", "space_group": "I-43d", "property": "optical response and colour of a metal", "method": {"name": "r²SCAN", "program": "dft", "known_error": "In our tests on 21 metals, its reflectance near 633 nm missed the measured one by 4 percentage points in the median, but by 19 to 28 in copper, TiN and AuAl₂, and in an earlier test by 38 in VN."}, "notes": ["The spectrum is that of independent particles, without local fields or spin–orbit coupling. The free electrons' damping isn't calculated, but taken as 0.1 eV. The transitions between bands are smeared by 0.1 eV, and their lifetimes, which would smooth peaks and dips, are left out.", "A reflectance is a flat surface's at normal incidence, and the colour is that of its mirror reflection in daylight. They and ε are means over polarisations. The film is free-standing and has that mean ε, and the sunlight is AM1.5G. The sphere is far smaller than the wavelength, and a value for a range is a mean over photon energy. The dip is the lowest clear local minimum from 390 to 750 nm, and its place is only rough."], "caution": "Some of these results are doubtful; see the notes after them.", "values": {"unscreened_plasma_energy_of_free_electrons_eV": null, "lowest_plasmon_eV": null, "interband_onset_eV": null, "reflectance_percent": {"450 nm": 39, "550 nm": 47, "633 nm": 47, "650 nm": 47}, "permittivity_at_633_nm": {"ε1": 4.6, "ε2": 17}, "dip_in_reflectance": {"wavelength_nm": 420, "reflectance_percent": 36}, "interband_ε2": {"0.5 eV": 14, "0.75 eV": 17, "1 eV": 24, "1.25 eV": 32, "1.5 eV": 26, "2 eV": 17, "3 eV": 10, "5 eV": 8.7}, "colour_CIELAB": {"L*": 73, "a*": -1, "b*": 8, "C*": 8}, "sunlight_absorbed_by_an_opaque_piece_percent": 51, "daylight_through_a_10_nm_film_percent": 30, "absorption_of_a_small_sphere_in_water_um2_per_um3": {"400 to 700 nm": 16, "700 to 1350 nm": 4.7}, "mean_interband_ε2_from_800_to_2500_nm": 24}, "structure": {"cell": {"a": 8.847}, "sites": [["Y", "16c", 0.0648, 0.0648, 0.0648], ["Ge", "12a", 0.375, 0, 0.25]], "relaxed_in": "r²SCAN", "starting_structure": "a calculated one from the Alexandria database"}, "ground_state": {"method": "r²SCAN", "program": "dft", "energy_above_hull_meV_per_atom": 0, "magnetic_order": "none"}, "notes_on_the_results": {"notes": ["In this method it is a semimetal, whose few free carriers depend on how the Fermi level is smeared. Their plasma energy comes out about 0.7 eV, which is too rough to count as a value, and the plasmon gets none either.", "Up to 8 eV, the mean ε₂ of the transitions between bands has local peaks of 33 at 1.3 eV and 12 at 3.5 eV. It is already over 1 at 0.3 eV, the lowest energy that is looked at, so no onset is given.", "The absorption of a small sphere of it in water has no strong, clear peak between 0.5 and 5 eV, but rises to 54 μm² per μm³ by 5 eV. The sphere's plasmon needs ε₁ near −3.5 and a small ε₂."]}, "run_times": {"this_property": ["r²SCAN single point with independent-particle optics (14 atoms, 6×6×6 k-mesh, 136 empty bands): 15 min on 4 vCPUs (AMD EPYC)."]}}